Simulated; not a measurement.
{"formula": "Sc2Au6In", "space_group": "C2/m", "property": "plasma frequency and Fermi velocity", "method": {"name": "r²SCAN", "program": "The DFT code and BoltzTraP2 26.3.1", "known_error": "In our tests on 28 metals, its plasma frequencies missed the measured ones by 13% in the median and were mostly too high, most of all in the magnets Fe and FeSn, at 1.7 and 2.6 times the measured."}, "notes": ["BoltzTraP2 interpolated the bands from 3050 irreducible k-points. The sums over the Fermi surface are at 300 K, without spin–orbit coupling. The plasma frequency is Drude's, unscreened. All electrons are taken to have one mean free path λ, which isn't calculated. Correlations that make electrons heavier are left out."], "structure": {"cell": {"a": 5.016, "b": 15.194, "c": 5.029, "beta": 119.25}, "sites": [["Sc", "4g", 0, 0.1643, 0], ["Au", "4i", 0.3323, 0, 0.1721], ["Au", "8j", 0.1619, 0.3293, 0.3246], ["In", "2c", 0, 0, 0.5]], "relaxed_in": "r²SCAN", "starting_structure": "a calculated one from the Alexandria database"}, "values": {"plasma_frequency_eV": 3.98, "rms_fermi_velocity_1e5_m_per_s": 5.98, "resistivity_times_mean_free_path_1e-16_ohm_m2": 20.2, "lowest_plasma_frequency_eV": 2.94, "highest_plasma_frequency_eV": 4.83, "resistivity_times_mean_free_path_along_best_axis_1e-16_ohm_m2": 14.0, "resistivity_times_mean_free_path_along_worst_axis_1e-16_ohm_m2": 33.8}, "ground_state": {"method": "r²SCAN", "program": "dft", "energy_above_hull_meV_per_atom": 48, "magnetic_order": "none"}, "notes_on_the_results": {"notes": ["The plasma frequency is 4.83 eV at 13° from c, 3.94 at 13° from the normal to the bc plane and 2.94 along b, with a root mean square of 3.98. On their own k-mesh, these sums have 0.32 states per eV and atom at the Fermi level.", "The resistivity times λ is 14.0 × 10⁻¹⁶ Ω m² at 13° from the normal to the ab plane, 21.2 at 13° from a and 33.8 along b, with a harmonic mean of 20.2."]}, "run_times": {"this_property": ["r²SCAN single point with band energies, 9 runs (9 atoms, 320 k-points): from 12 s (bands at 160 k-points) to 35 s (bands at 1,060 k-points) on 16 vCPUs (AMD EPYC), summing to 3.3 min.", "BoltzTraP2, band interpolation and Boltzmann transport, 4 runs (9 atoms, 5 bands): from 9 s (160 irreducible k-points) to 77 s (3,050 irreducible k-points) on 4 vCPUs (AMD EPYC), summing to 1.8 min.", "Together these used 60 vCPU-minutes."]}}